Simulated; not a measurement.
{"step": "SiH3SiH2* → SiH3* + SiH2*", "face": "Mo₃Si(110)", "about": "Part of a network of reactions for the thermal atomic layer deposition of Mo3Si on itself. The slab was cut from the crystal at rev-vdW-DF2's lattice (a = 4.891 Å), and is 6.7 Å thick, with its lowest 44% of atoms held and Si outermost. In rev-vdW-DF2 it had the lowest surface energy of 15 endings of 5 low-index faces that aren't polar, each in its smallest cell, at chemical potentials midway between those of the film's equilibria with its two neighbouring solids. In rev-vdW-DF2's tests of this slab with Cl, CO and an adatom, a finer k-mesh than the energies' moved an energy of adsorption by up to 0.008 eV (0.5%), a wider cell (where the site was the same) by 0.005 eV (0.3%), and more held layers by 0.05 eV (3.1%), where the percentages are of those energies' mean size.", "method": "Plane-wave PAW DFT in our DFT code. rev-vdW-DF2 made the structures and vibrations, from starts that learned potentials proposed, and r²SCAN+rVV10, optB88-vdW and RPBE are single points on those structures. optB88-vdW is close kin to rev-vdW-DF2, so their agreement shows little, and RPBE has no dispersion, so it binds large fragments too weakly. A star marks what is adsorbed. Each fragment is alone in its cell on a clean face, where a film that grows is crowded and rough. Energies are electronic, with no zero-point energy unless they say so. The slab is Mo48Si24, with its lowest 32 atoms held, in a cell of 1.35 nm² by 22.5 Å, with a dipole correction. Its k-mesh is 2×2 shifted for structures and 3×3 shifted for energies, which are extrapolated from a Gaussian smearing of 0.2 eV. Each energy had a search for lower electronic states. rev-vdW-DF2's also tested for a magnet, and the other methods have spin only where it found one. Wavenumbers are with the slab held still, so by the reduced mass the stretch of a bond to one of its atoms is too low, by up to about half where that atom is much the lighter. Reactants and products are each at their lowest found, and apart, from runs that aren't among those timed here. Atoms count as bonded within 1.22 times the sum of their covalent radii plus 0.1 Å, and hollows of different stacking aren't told apart.", "search": "The learned potential PET-MAD began 18 scans and 40 guesses with the bonds half made, and refined the lowest, which it also tried at 24 other places. Another learned potential climbed from 32 copies of the lowest tops. DFT tried 2 of the lowest paths, and a lower one may exist. Moves between sites and conformers are taken to be faster than the step. One calculator jumped between all these structures, which is the likely cause of any warning on its trajectory's energy.", "known_errors": ["Against 15 barriers of small molecules on Ru, Rh, Ir and NiAl, derived from measurements (three are those of functionals that match molecular beams, one of them RPBE), the mean absolute error was 0.41 eV (46% of the mean size) in rev-vdW-DF2, 0.50 (55%) in r²SCAN+rVV10, 0.35 (39%) in optB88-vdW and 0.16 (18%) in RPBE. On average rev-vdW-DF2 put the 7 from the gas 0.56 eV (77%) too low, the 5 splittings on the surface 0.29 eV (31%) too low and the 3 recombinations 0.28 eV (22%) too high. In rev-vdW-DF2, 29 differences between them of over 0.2 eV (0.87 on average) were 58% off, and 86% had the right sign. So rev-vdW-DF2 missed our pass mark (0.2 eV and 25%, with differences under 50% off and 85% right in sign). RPBE met it. Trends between faces are barely tested. No measured case had a halogen, a precursor or a large ligand, or was on Mo or a silicide.", "A random 162 steps were searched again on PET-MAD alone, about three times as hard and from another seed. In rev-vdW-DF2 its top was over 0.1 eV lower (about 14% of a typical barrier) in 24, and that much higher in 11. Only 10 of the lower ones were converged saddles that lead to the products, and those were at most 0.5 eV lower.", "As a test of the program alone, VASP made r²SCAN+rVV10 single points on the same structures for 1099 steps of smaller fragments without spin. Its barriers differed from our DFT code's by a mean 0.004 eV (0.6% of their mean size), and by at most 0.03."], "outcome": "The top is a saddle that was converged on DFT's forces, with a negative curvature along its mode. DFT relaxations from its two sides gave the structures before and after it. Those could stop at 0.05 eV/Å, so either may be a shelf and no true minimum.", "top_above_the_reactants_eV": {"rev-vdW-DF2": 0.4, "r²SCAN+rVV10": 0.42, "optB88-vdW": 0.39, "RPBE": 0.42, "range": "0.03 eV, 7% of their mean size (0.03 eV without RPBE)"}, "reaction_energy_eV": {"rev-vdW-DF2": -0.24, "r²SCAN+rVV10": -0.28, "optB88-vdW": -0.19, "RPBE": -0.2, "range": "0.09 eV, 40% of their mean size (0.09 eV without RPBE)", "signs": "agree"}, "rates": {"about": "By transition-state theory, at kT/h over the highest in free energy of the top and the two sides, with no tunnelling, diffusion or count of equivalent paths. Where two fragments meet, a constant is per site, and is to be multiplied by both coverages. The adsorbate's atoms vibrate harmonically on a rigid slab, with imaginary modes and those under 50 cm⁻¹ raised to that, which understates the entropy of what is loosely bound.", "°C": [200, 300, 400], "forward": {"rev-vdW-DF2_zero_point_change_to_the_top_eV": -0.02, "rev-vdW-DF2_prefactor_over_the_top_at_300_°C_per_s": "7.6e+12", "log10_rate_constant_per_s": {"rev-vdW-DF2": [8.7, 9.5, 10.0], "r²SCAN+rVV10": [8.6, 9.4, 9.9], "optB88-vdW": [8.8, 9.6, 10.1], "RPBE": [8.6, 9.4, 9.9], "range": [0.2, 0.2, 0.2], "range_without_RPBE": [0.2, 0.2, 0.2]}}, "backward": {"rev-vdW-DF2_zero_point_change_to_the_top_eV": 0.02, "rev-vdW-DF2_prefactor_over_the_top_at_300_°C_per_s": "4.6e+12", "log10_rate_constant_per_s": {"rev-vdW-DF2": [5.6, 6.9, 7.7], "r²SCAN+rVV10": [5.1, 6.4, 7.3], "optB88-vdW": [6.3, 7.4, 8.2], "RPBE": [6.0, 7.2, 8.0], "range": [1.2, 1.0, 0.9], "range_without_RPBE": [1.2, 1.0, 0.9]}}}, "in_rev-vdW-DF2": {"apart": {"SiH3SiH2*": "Si to 2 Mo and 1 Si; H to 1 Mo (×2); Si to 2 Mo and 2 Si", "SiH2*": "Si to 2 Mo and 2 Si; H to 1 Mo", "SiH3*": "Si to 2 Mo and 2 Si; H to 1 Mo (×2)"}, "along_the_path": {"before": {"eV_against_the_top_on_the_structures_mesh": -0.4, "parting_Si1–Si4_Å": 2.71, "bonded": "Si to 2 Mo and 1 Si; H to 1 Mo (×2); Si to 2 Mo and 2 Si"}, "top": {"eV_against_the_top_on_the_structures_mesh": 0.0, "parting_Si1–Si4_Å": 3.31, "bonded": "Si to 2 Mo and 2 Si; H to 1 Mo (×2); Si to 2 Mo and 1 Si"}, "after": {"eV_against_the_top_on_the_structures_mesh": -0.22, "parting_Si1–Si4_Å": 4.0, "bonded": "Si to 2 Mo and 2 Si; H to 1 Mo (×2); Si to 2 Mo and 1 Si"}}, "at_the_top": {"bonds_to_the_slab_Å": {"Si1–Mo(s)": [2.45, 2.53], "Si1–Si(s)": [2.48, 2.62], "H2–Mo(s)": [1.8], "Si4–Si(s)": [2.4], "Si4–Mo(s)": [2.62, 3.12], "H7–Mo(s)": [1.85]}, "own_bonds_Å": {"Si1–H2": 1.73, "Si1–H3": 1.49, "Si4–H5": 1.5, "Si4–H6": 1.51, "Si4–H7": 1.64}, "bader_charge_e": -0.34, "bader_charges_e": {"Si1": 0.93, "H2": -0.5, "H3": -0.6, "Si4": 1.69, "H5": -0.65, "H6": -0.63, "H7": -0.56}, "work_function_eV": {"clean": 4.7, "with_it": 4.5}, "d_band_centre_of_the_bonded_atoms_when_clean_eV": -0.28, "largest_move_of_a_slab_atom_Å": 0.16, "wavenumbers_cm-1": "105i 119 153 231 278 339 369 452 517 564 581 620 642 966 1032 1335 1433 1607 2058 2104 2140", "structure_Å": "Si1 0.00 0.00 1.42; H2 -0.50 1.65 1.31; H3 -0.07 0.06 2.91; Si4 2.58 -2.04 1.80; H5 1.93 -1.11 2.77; H6 3.21 -3.08 2.68; H7 3.97 -1.27 1.38; Mo(s) 0.50 -1.48 -0.47; Mo(s) -0.31 1.63 -0.48; Si(s) -1.95 -0.61 0.02; Si(s) 2.09 0.72 0.02; Mo(s) 3.68 -1.23 -0.45; Si(s) 2.11 -3.51 -0.05"}}, "run_times": ["a search for a fragment's poses with the learned potential PET-MAD (79 atoms): 148 s on 16 vCPUs (AMD EPYC).", "a search for a step's saddles with the learned potential PET-MAD (79 atoms): 647 s on 16 vCPUs (AMD EPYC).", "rev-vdW-DF2 search for a saddle and its ends in our DFT code, with the learned potential PET-MAD choosing the steps (79 atoms): 441 s on 16 vCPUs (AMD EPYC).", "rev-vdW-DF2 relaxation of a slab in our DFT code (72 atoms): 31 s on 16 vCPUs (AMD EPYC).", "rev-vdW-DF2 single point on a slab in our DFT code, with a search for lower electronic states, 3 runs (72 to 79 atoms): 19 to 308 s each on 16 vCPUs (AMD EPYC).", "r²SCAN+rVV10 single point on a slab in our DFT code, with a search for lower electronic states, 2 runs (72 to 79 atoms): 95 to 186 s each on 16 vCPUs (AMD EPYC).", "optB88-vdW single point on a slab in our DFT code, with a search for lower electronic states, 2 runs (72 to 79 atoms): 30 to 59 s each on 16 vCPUs (AMD EPYC).", "RPBE single point on a slab in our DFT code, with a search for lower electronic states, 2 runs (72 to 79 atoms): 39 to 51 s each on 16 vCPUs (AMD EPYC).", "searches for saddles and their ends with a learned potential, and not DFT (79 atoms): 19 s on one shared H100.", "rev-vdW-DF2 force constants of an adsorbate by finite differences in our DFT code, 2 runs (79 atoms): 305 to 308 s each on 16 vCPUs (AMD EPYC)."]}